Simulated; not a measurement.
{"formula": "K4InI5", "space_group": "R-3m", "property": "electric field gradients and quadrupole couplings", "method": {"name": "r²SCAN+rVV10", "program": "dft", "known_error": "In our tests on 74 crystals, 83 quadrupole couplings of various elements lay typically 10% from the measured ones, and within 25% four times in five, though small ones can be far off."}, "notes": ["The gradients are for atoms at rest. Vzz is the tensor's principal value of largest size. A coupling is the size of eQVzz/h, for the isotope's tabulated quadrupole moment Q (Stone, IAEA, INDC(NDS)-0833, 2021). A site's number counts its element's sites in the structure's order.", "Spin–orbit coupling is left out, which can move the gradients at and beside In and I. In our tests it moved some heavy elements' by next to nothing, and Bi's in Bi₂Se₃ by over half.", "The remaining notes are on the crystal's structure and ground state.", "The gap of a halide in r²SCAN+rVV10 is typically 25 to 35% too narrow, by our tests."], "structure": {"cell": {"a": 4.94, "c": 60.641}, "sites": [["K", "6c", 0, 0, 0.2001], ["K", "6c", 0, 0, 0.3997], ["In", "3a", 0, 0, 0], ["I", "3b", 0, 0, 0.5], ["I", "6c", 0, 0, 0.0998], ["I", "6c", 0, 0, 0.3003]], "relaxed_in": "r²SCAN+rVV10", "starting_structure": "a calculated one from the Alexandria database"}, "values": {"sites": {"K1": {"Vzz_1e21_V_per_m2": -0.03, "asymmetry": 0.0, "isotope": "39K", "quadrupole_coupling_size_MHz": 0.043, "highest_NQR_line_MHz": 0.022}, "K2": {"Vzz_1e21_V_per_m2": -0.034, "asymmetry": 0.0, "isotope": "39K", "quadrupole_coupling_size_MHz": 0.05, "highest_NQR_line_MHz": 0.025}, "In": {"Vzz_1e21_V_per_m2": 0.105, "asymmetry": 0.0, "isotope": "115In", "quadrupole_coupling_size_MHz": 1.97, "highest_NQR_line_MHz": 0.328}, "I1": {"Vzz_1e21_V_per_m2": 0.22, "asymmetry": 0.0, "Vzz_axis": "along c", "isotope": "127I", "quadrupole_coupling_size_MHz": 3.6, "highest_NQR_line_MHz": 1.08}, "I2": {"Vzz_1e21_V_per_m2": 0.22, "asymmetry": 0.0, "Vzz_axis": "along c", "isotope": "127I", "quadrupole_coupling_size_MHz": 3.69, "highest_NQR_line_MHz": 1.11}, "I3": {"Vzz_1e21_V_per_m2": 0.63, "asymmetry": 0.0, "Vzz_axis": "along c", "isotope": "127I", "quadrupole_coupling_size_MHz": 10.4, "highest_NQR_line_MHz": 3.12}}}, "ground_state": {"method": "r²SCAN+rVV10", "program": "dft", "energy_above_hull_meV_per_atom": 17, "magnetic_order": "none"}, "notes_on_the_results": {"notes": ["By Löwdin's projections, I1's p orbital along the axis of Vzz holds 1.92 electrons, and the two across it 1.92 each on average; I2's p orbital along the axis of Vzz holds 1.92 electrons, and the two across it 1.92 each on average; I3's p orbital along the axis of Vzz holds 1.83 electrons, and the two across it 1.83 each on average. These counts move charge from anions to cations, so they compare only between sites with like neighbours, and to about 0.03 electron. In our tests an imbalance of under 0.2 electron followed the gradient poorly."]}, "run_times": {"this_property": ["r²SCAN+rVV10 single point with electric field gradients (10 atoms, 121 k-points): 45 s on 4 vCPUs (Intel Xeon).", "r²SCAN+rVV10 single point (10 atoms, 121 k-points): 44 s on 4 vCPUs (Intel Xeon).", "Together these used 5.9 vCPU-minutes."]}}